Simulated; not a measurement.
{"formula": "Ta2PtCu", "space_group": "Pmm2", "property": "orbital make-up of the electronic states", "method": {"name": "r²SCAN, with Löwdin's projections of the states", "program": "our DFT code", "known_error": "In our tests on 61 crystals, our DFT code and VASP agreed within 0.05 eV on a centre and 1 point on a share nine times in ten, but another choice of orbitals often changes a share by 10 to 60% of itself, and typically moves a centre by 0.1 eV, or by 0.3 for an early metal's d and 0.7 for a metal's p."}, "notes": ["Our DFT code projects the states on free atoms' orbitals, made orthogonal by Löwdin's method, and our own script averages over energy, so counts and shares are approximate.", "A shell's centre is the mean energy of the middle 80% of its filled states, over all its element's atoms, and its marks are the means around their 10% and 90% points. Its count includes its share of the bonds, so a formally empty shell has one too.", "Energies are from the Fermi level, and states are counted down to −12 eV, or −17 for Ta 5d. A shell may have gaps between its marks, so its centre is a mean and needn't be a level. Weight in a distant band can pull a mark far out, and the centre too.", "Densities of states are of both spins, and are converged to about 5%, except beside narrow peaks and in dips. Those at the Fermi level are averaged over about 0.1 eV, so beside a steep edge they take in its tail.", "The rest of the states lies in shells that aren't named, such as most elements' outer s, or in no orbital, as between the atoms. Most metals' empty p shells aren't projected on, so their neighbours' counts and shares take in part of that weight.", "These states are calculated without spin–orbit coupling, which would split Pt 5d and Ta 5d."], "values": {"filled_shells": {"Ta 5d": {"electrons_per_atom": 4.0, "centre_eV": -2.78, "lower_mark_eV": -5.6, "upper_mark_eV": -0.6}, "Pt 5d": {"electrons_per_atom": 8.9, "centre_eV": -4.22, "lower_mark_eV": -5.9, "upper_mark_eV": -1.9}, "Cu 3d": {"electrons_per_atom": 9.6, "centre_eV": -3.63, "lower_mark_eV": -5.0, "upper_mark_eV": -2.5}}, "states_at_the_fermi_level_per_eV_per_atom": 0.63, "mean_states_per_eV_per_atom_in_ranges_from_the_fermi_level": {"−1.5 to 0 eV": 0.55, "−0.3 to 0 eV": 0.63, "0 to 0.3 eV": 0.58, "0 to 1.5 eV": 0.69}, "shares_at_the_fermi_level_percent": {"Ta 5d": 69, "Pt 5d": 11, "Cu 3d": 5, "the rest": 15}, "states_at_the_fermi_level_per_eV_per_atom_of_its_element": {"Ta 5d": 0.87, "Pt 5d": 0.28, "Cu 3d": 0.13}}, "structure": {"cell": {"a": 3.141, "b": 3.421, "c": 5.887}, "sites": [["Ta", "1a", 0, 0, 0], ["Ta", "1d", 0.5, 0.5, 0.2945], ["Pt", "1a", 0, 0, 0.5371], ["Cu", "1d", 0.5, 0.5, 0.774]], "relaxed_in": "r²SCAN", "starting_structure": "a calculated one from the Alexandria database"}, "ground_state": {"method": "r²SCAN", "program": "our DFT code", "energy_above_hull_meV_per_atom": 87, "magnetic_order": "none"}, "notes_on_the_results": {"notes": ["Within 1.5 eV of the Fermi level the density of states, per eV and atom and averaged over about 0.1 eV, is highest (0.87) at +1.35 eV. Within 1.5 eV of the Fermi level it is lowest (0.42) at −0.75 eV."]}, "run_times": {"this_property": ["Our DFT code, r²SCAN single point with density of states (4 atoms, 660 k-points, 4,389-point k-mesh for the density of states): 76 s on 4 vCPUs (AMD EPYC)."]}}